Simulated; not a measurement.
{"formula": "Ba3GdTiS6", "space_group": "R-3c", "property": "electric field gradients and quadrupole couplings", "method": {"name": "r²SCAN+rVV10", "program": "dft", "known_error": "In our tests on 74 crystals, none a known magnet or with a U, 83 quadrupole couplings lay typically 10% from the measured ones, but small ones can be far off, and in four salts with nearly degenerate d orbitals Fe's Mössbauer splittings were mostly 1.6 to 3 times too large."}, "notes": ["The gradients are for atoms at rest. Vzz is the tensor's principal value of largest size. A coupling is the size of eQVzz/h, for the isotope's tabulated quadrupole moment Q (Stone, IAEA, INDC(NDS)-0833, 2021).", "Spin–orbit coupling is left out, which can move the gradients at and beside Gd. In our tests it moved some heavy elements' by next to nothing, and Bi's in Bi₂Se₃ by over half.", "The gradient at Gd is less sure than the known error says: in our tests on three metals, Gd's was 0.4 to 1.6 times the measured one.", "The gradients are those of the magnetic state, whose order, uneven filling of the orbitals or slight distortion can give a site a gradient or an asymmetry that the structure's symmetry forbids. Where it makes a site's atoms differ, the largest is given. An NQR line leaves out the hyperfine field of that order, which would split it.", "The remaining notes are on the crystal's structure and ground state.", "Without a U, the gap in r²SCAN+rVV10 of a compound with moments on an open d shell can be several times too narrow.", "r²SCAN+rVV10 can choose the wrong magnetic order, or give one to a crystal that really has none."], "caution": "The crystal's structure or ground state is in some doubt; see the notes after the results.", "structure": {"cell": {"a": 12.049, "c": 13.559}, "sites": [["Ba", "18e", 0.3747, 0, 0.25], ["Gd", "6a", 0, 0, 0.25], ["Ti", "6b", 0, 0, 0], ["S", "36f", 0.0248, 0.1787, 0.3889]], "relaxed_in": "r²SCAN+rVV10", "starting_structure": "a guess, made by putting other elements into another crystal's structure, and relaxing or resizing it with learned potentials"}, "values": {"sites": {"Ba": {"Vzz_1e21_V_per_m2": 5.67, "asymmetry": 0.8, "isotope": "137Ba", "quadrupole_coupling_size_MHz": 32.3, "highest_NQR_line_MHz": 17.8}, "Gd": {"Vzz_1e21_V_per_m2": -21.2, "asymmetry": 0.0, "isotope": "155Gd", "quadrupole_coupling_size_MHz": 652, "highest_NQR_line_MHz": 326}, "Ti": {"Vzz_1e21_V_per_m2": -7.33, "asymmetry": 0.0, "Vzz_axis": "along c", "isotope": "49Ti", "quadrupole_coupling_size_MHz": 43.7, "highest_NQR_line_MHz": 9.37}, "S": {"Vzz_1e21_V_per_m2": 1.82, "asymmetry": 0.75, "isotope": "33S", "quadrupole_coupling_size_MHz": 3.05, "highest_NQR_line_MHz": 1.66}}}, "ground_state": {"method": "r²SCAN+rVV10", "program": "dft", "energy_above_hull_meV_per_atom": 0, "magnetic_order": "antiferromagnetic", "kind_of_order_is_decided_in_this_method": false}, "notes_on_the_results": {"notes": ["The remaining notes are on the crystal's structure and ground state.", "The magnetic order is undecided, since the lowest states are too close to rank with confidence."]}, "run_times": {"this_property": ["r²SCAN+rVV10 single point with electric field gradients (22 atoms, 108 k-points, spin-polarised): 94 s on 16 vCPUs (Intel Xeon)."]}}